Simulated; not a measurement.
{"formula": "Ca2AlSi3", "space_group": "Imm2", "property": "electric field gradients and quadrupole couplings", "method": {"name": "r²SCAN", "program": "dft", "known_error": "In our tests on 74 crystals, 83 quadrupole couplings of various elements lay typically 10% from the measured ones, and within 25% four times in five, though small ones can be far off."}, "notes": ["The gradients are for atoms at rest. Vzz is the tensor's principal value of largest size. A coupling is the size of eQVzz/h, for the isotope's tabulated quadrupole moment Q (Stone, IAEA, INDC(NDS)-0833, 2021). A site's number counts its element's sites in the structure's order."], "caution": "Some of these results are doubtful; see the notes after them.", "structure": {"cell": {"a": 4.154, "b": 4.273, "c": 14.193}, "sites": [["Ca", "2a", 0, 0, 0], ["Ca", "2b", 0, 0.5, 0.2614], ["Al", "2a", 0, 0, 0.5899], ["Si", "2a", 0, 0, 0.4208], ["Si", "2b", 0, 0.5, 0.6745], ["Si", "2b", 0, 0.5, 0.8372]], "relaxed_in": "r²SCAN", "starting_structure": "a calculated one from the Alexandria database"}, "values": {"sites": {"Ca1": {"Vzz_1e21_V_per_m2": -0.45, "asymmetry": 0.31, "isotope": "43Ca", "quadrupole_coupling_size_MHz": 0.441, "highest_NQR_line_MHz": 0.094}, "Ca2": {"Vzz_1e21_V_per_m2": 0.25, "asymmetry": 0.69, "isotope": "43Ca", "quadrupole_coupling_size_MHz": 0.251, "highest_NQR_line_MHz": 0.051}, "Al": {"Vzz_1e21_V_per_m2": 0.86, "asymmetry": 0.54, "Vzz_axis": "along a", "isotope": "27Al", "quadrupole_coupling_size_MHz": 3.06, "highest_NQR_line_MHz": 0.875}, "Si1": {"Vzz_1e21_V_per_m2": 3.14, "asymmetry": 0.37}, "Si2": {"Vzz_1e21_V_per_m2": -1.87, "asymmetry": 0.38}, "Si3": {"Vzz_1e21_V_per_m2": -2.62, "asymmetry": 0.86}}}, "ground_state": {"method": "r²SCAN", "program": "dft", "energy_above_hull_meV_per_atom": 39, "magnetic_order": "none"}, "notes_on_the_results": {"notes": ["By Löwdin's projections, Al's p orbital along the axis of Vzz holds 0.89 electrons, and the two across it 0.73 each on average. These counts move charge from anions to cations, so they compare only between sites with like neighbours, and to about 0.03 electron. In our tests an imbalance of under 0.2 electron followed the gradient poorly.", "At Ca1, Ca2, Si1, Si2 and Si3, a coarser mesh of k-points may change the gradient by up to a quarter, or by 0.04 × 10²¹ V/m² where it is small.", "Where the asymmetry is near 1, Vzz's sign and axis say little."]}, "run_times": {"this_property": ["r²SCAN single point with electric field gradients, 2 runs (6 atoms): 8 s (1,728 k-points) and 10 s (3,200 k-points) on 16 vCPUs (AMD EPYC).", "r²SCAN single point (6 atoms, 768 k-points): 23 s on 4 vCPUs (AMD EPYC).", "Together these used 6.3 vCPU-minutes."]}}